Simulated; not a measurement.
{"fragment": "Hf(HCl)Cp2NCl", "formula": "HfC10H11NCl2", "abbreviations": {"Cp": "cyclopentadienyl, C5H5"}, "face": "HfN(100)", "about": "Part of a network of reactions for the thermal atomic layer deposition of HfN on itself. The slab was cut from the crystal at rev-vdW-DF2's lattice (a = 4.529 Å), and is 6.9 Å thick, with its lowest 50% of atoms held and Hf and N outermost. In rev-vdW-DF2 it had the lowest surface energy of 6 endings with the film's own formula, of 6 low-index faces that aren't polar, each in its smallest cell. In rev-vdW-DF2's tests of this slab with Cl, CO and an adatom, a finer k-mesh than the energies' moved an energy of adsorption by up to 0.02 eV (1.1%), a wider cell (where the site was the same) by 0.01 eV (0.6%), and more held layers by 0.07 eV (3.0%), where the percentages are of those energies' mean size. Its low work function can bring the program's warning of density in the vacuum, but 7.5 Å more vacuum moved the energies of NH₃, NH₂ and Br by at most 0.001 eV (0.1% of their binding). Vibrations are taken on a rigid slab, so by the reduced mass the stretch of a bond to one of its N, other than H's, can be a quarter or more too low.", "method": "Plane-wave PAW DFT. rev-vdW-DF2 made the structures and vibrations, from starts that learned potentials proposed, and r²SCAN+rVV10, optB88-vdW and RPBE are single points on those structures. optB88-vdW is close kin to rev-vdW-DF2, so their agreement shows little, and RPBE has no dispersion, so it binds large fragments too weakly. A star marks what is adsorbed. Each fragment is alone in its cell on a clean face, where a film that grows is crowded and rough. Energies are electronic, with no zero-point energy unless they say so. The slab is Hf60N60, with its lowest 60 atoms held, in a cell of 1.54 nm² by 27.5 Å, with a dipole correction. Its k-mesh is 2×2 shifted for structures and 3×3 shifted for energies, which are extrapolated from a Gaussian smearing of 0.2 eV. Each energy had a search for lower electronic states. rev-vdW-DF2's also tested for a magnet, and the other methods have spin only where it found one. Free molecules and solids were relaxed in rev-vdW-DF2 too, in cells and meshes of their own, and each method has one cutoff for them and the slab. Atoms count as bonded within 1.22 times the sum of their covalent radii plus 0.1 Å, and hollows of different stacking aren't told apart. Wavenumbers are with the slab held still, so by the reduced mass the stretch of a bond to one of its atoms is too low, by up to about half where that atom is much the lighter.", "search": "The learned potential PET-MAD relaxed 112 starts, which were made by docking it at random sites. It then tried 96 changes to the lowest. Another learned potential relaxed 144 more starts. DFT relaxed 6 of the proposed structures. Its state came from none of those searches' starts, but from a second search or a saddle's descent.", "known_errors": ["Against 9 binding energies of H, O and small molecules on Ru, Rh and Ir, derived from measurements, the mean absolute error was 0.33 eV (29% of the mean size) in rev-vdW-DF2, 0.49 (43%) in r²SCAN+rVV10, 0.33 (29%) in optB88-vdW and 0.29 (25%) in RPBE. In rev-vdW-DF2, all of them were too strong. RPBE's error is mostly that of NH₃ and two alkanes, which it binds too weakly or not at all. In rev-vdW-DF2, 7 differences between them of over 0.2 eV (0.61 on average) were 25% off, and 100% had the right sign. So rev-vdW-DF2 missed our pass mark (0.2 eV and 25%, with differences under 50% off and 85% right in sign). Trends between faces are barely tested. No measured case had a halogen, a precursor or a large ligand, or was on Mo or a compound.", "In all 26 whole reactions that were checked against tabulated enthalpies (of metal halides, carbonyls and RuO₄), all four methods put the way from the gaseous precursor to the film too far uphill, by a mean 1.6 to 1.9 eV a molecule (47% to 57% of the mean size). Their spread doesn't show this error, and how it's shared among the steps is unknown.", "A random 75 early fragments were searched again, about three times as hard and from another seed. In rev-vdW-DF2 that found a state over 0.1 eV lower (3% of a mean formation energy) in 6 of them, by at most 0.8 eV. The larger ones among them had had about 50 to 65 starts on PET-MAD, where later ones have 112."], "first_starts_that_became_something_else_on_PET-MAD": {"HfCp2NCl* + HCl*": 17, "HfCp2(NH)Cl* + Cl*": 17, "HfCp2NCl* + Cl* + H*": 14, "Hf(cyclo[CH(N)CHCHCHCH])CpCl* + HCl*": 10, "others": 53}, "formation_energy_eV": {"reaction": "Hf(solid) + 10 CH4(g) + 2 HCl(g) + NH3(g) → Hf(HCl)Cp2NCl* + 17 H2(g)", "r²SCAN+rVV10": 6.7, "optB88-vdW": 5.46, "RPBE": 9.37, "signs": "agree"}, "in_rev-vdW-DF2": {"bonded": "Hf to 1 Hf; C to 1 Hf; Cl to 1 Hf; N to 1 Hf", "bonds_to_the_slab_Å": {"Hf1–Hf(s)": [3.62], "C10–Hf(s)": [2.65], "Cl24–Hf(s)": [2.72], "N25–Hf(s)": [1.97]}, "own_bonds_Å": {"C2–C4": 1.42, "C4–C6": 1.4, "Hf1–C8": 2.56, "C6–C8": 1.41, "Hf1–C10": 2.8, "C2–C10": 1.43, "C8–C10": 1.44, "Hf1–C12": 2.56, "Hf1–C14": 2.49, "C12–C14": 1.43, "Hf1–C16": 2.48, "C14–C16": 1.42, "Hf1–C18": 2.5, "C16–C18": 1.42, "Hf1–C20": 2.58, "C12–C20": 1.41, "C18–C20": 1.42, "Hf1–Cl22": 3.06, "Cl22–H23": 1.37, "Hf1–Cl24": 2.55, "Hf1–N25": 1.88}, "bader_charge_e": -1.31, "bader_charges_e": {"Hf1": 2.11, "C2": -0.14, "C4": -0.06, "C6": -0.05, "C8": -0.24, "C10": -0.3, "C12": -0.14, "C14": -0.17, "C16": -0.13, "C18": -0.17, "C20": -0.13, "Cl22": -0.43, "Cl24": -0.72, "N25": -1.45}, "work_function_eV": {"clean": 2.87, "with_it": 3.12}, "d_band_centre_of_the_bonded_atoms_when_clean_eV": 1.44, "largest_move_of_a_slab_atom_Å": 0.38, "wavenumbers_cm-1": "28 29 40 42 50 61 72 78 87 99 103 109 123 153 174 193 227 236 249 253 264 290 366 426 592 596 603 606 669 702 753 773 785 788 789 823 826 834 835 872 876 879 883 913 978 1004 1005 1010 1034 1051 1053 1057 1113 1123 1225 1248 1329 1340 1354 1362 1417 1424 1425 1431 1944 2904 3048 3095 3114 3125 3129 3131 3140 3150 3160", "structure_Å": "Hf1 0.00 0.00 3.68; C2 0.75 -3.72 3.06; H3 1.66 -4.17 2.66; C4 -0.04 -4.23 4.11; H5 0.17 -5.13 4.69; C6 -1.13 -3.36 4.31; H7 -1.93 -3.49 5.04; C8 -1.05 -2.31 3.36; H9 -1.86 -1.62 3.11; C10 0.11 -2.55 2.54; H11 0.60 -1.80 1.89; C12 -0.49 0.01 6.20; H13 -0.36 -0.91 6.75; C14 -1.66 0.41 5.49; H15 -2.59 -0.14 5.44; C16 -1.39 1.66 4.87; H17 -2.08 2.22 4.24; C18 -0.05 2.01 5.16; H19 0.47 2.90 4.81; C20 0.50 1.00 6.00; H21 1.52 0.98 6.38; Cl22 2.19 -1.71 4.96; H23 1.62 -2.76 4.30; Cl24 2.13 0.98 2.68; N25 -1.06 0.47 2.21; Hf(s) -1.04 0.40 0.24; Hf(s) -0.24 -2.76 -0.08; Hf(s) 2.11 1.16 -0.04"}, "doubts": ["Some of these results are doubtful; see the notes after them."], "notes_on_the_results": {"doubts": ["In DFT 5 of its 6 starts didn't stay whole, and the lowest of those became HfCpNCl2* + CpH*, so this minimum may be a high and short-lived one, whose energy is no guide to how strongly the face binds it."]}, "run_times": ["a search for a fragment's poses with the learned potential PET-MAD (145 atoms): 1,716 s on 16 vCPUs (AMD EPYC).", "relaxations with a learned potential, and not DFT (145 atoms): 46 s on one shared H100.", "rev-vdW-DF2 relaxation of a slab, 7 runs (120 to 145 atoms): 125 to 3,681 s each on 16 vCPUs (AMD EPYC, Intel Xeon).", "a run of the DFT code that needed more memory, 2 runs (120 to 145 atoms): 273 to 345 s each on 16 vCPUs (AMD EPYC).", "rev-vdW-DF2 single point on a slab, with a search for lower electronic states, 2 runs (120 to 145 atoms): 590 to 1,102 s each on 32 vCPUs (AMD EPYC, Intel Xeon).", "r²SCAN+rVV10 single point on a slab, with a search for lower electronic states, 2 runs (120 to 145 atoms): 596 to 994 s each on 16 vCPUs (AMD EPYC, Intel Xeon).", "optB88-vdW single point on a slab, with a search for lower electronic states, 2 runs (120 to 145 atoms): 223 to 323 s each on 16 vCPUs (AMD EPYC, Intel Xeon).", "RPBE single point on a slab, with a search for lower electronic states, 2 runs (120 to 145 atoms): 226 to 252 s each on 16 vCPUs (AMD EPYC, Intel Xeon).", "rev-vdW-DF2 single point on a slab, with a search for lower electronic states (120 atoms): 122 s on 16 vCPUs (AMD EPYC).", "rev-vdW-DF2 force constants of an adsorbate by finite differences in the DFT code, 5 runs (145 atoms): 1,486 to 2,593 s each on 16 vCPUs (AMD EPYC, Intel Xeon)."]}